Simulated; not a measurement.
{"formula": "LiRhGa2", "space_group": "Fm-3m", "property": "surface energy and work function", "of": {"face": "(1 0 0)", "termination": "half a plane of Ga, with LiRh at 1.50 Å beneath it as cut"}, "method": {"name": "r²SCAN on a slab", "program": "dft", "known_error": "In our r²SCAN tests, work functions were 0.2 eV too low on average and up to 0.7 (37 faces of 16 crystals), and five elements' mean surface energies within 21% of measurement; compounds' are untested."}, "notes": ["The surface stress is rough: in our test on one face of a metal, it went from 0.8 to 1.9 N/m with the mesh and the thickness.", "The cut leaves half of one plane on each side, and a face that ends in a whole plane can have very different values.", "The cut breaks 22.2 Ga–Ga (3.00 Å), 22.2 Li–Ga (2.60 Å), 22.2 Rh–Ga (2.60 Å) and 11.1 Li–Rh (3.00 Å) bonds per nm², for the two new faces together.", "The slab is bare and stoichiometric. A learned potential (PET-OMat) chose its cut and starting positions, from which r²SCAN relaxed it. A reconstruction may have been missed, and no other thickness was tried."], "caution": "Some of these results are doubtful; see the notes after them.", "structure": {"cell": {"a": 6.007}, "sites": [["Li", "4a", 0, 0, 0], ["Rh", "4b", 0.5, 0.5, 0.5], ["Ga", "8c", 0.25, 0.25, 0.25]], "relaxed_in": "r²SCAN", "starting_structure": "a measured one from the Crystallography Open Database", "slab": {"atoms": 40, "thickness_A": 15.0, "surface_cell": {"a": 6.01, "b": 6.01, "gamma": 90.0}}}, "values": {"surface_energy_J_per_m2": 1.21, "work_function_eV": 3.58, "tensile_surface_stress_averaged_over_directions_N_per_m": 0.8, "outer_atoms_move_out_from_slab_middle_A": {"Ga": -0.3}}, "ground_state": {"method": "r²SCAN", "program": "dft", "energy_above_hull_meV_per_atom": 0, "magnetic_order": "none"}, "notes_on_the_results": {"notes": ["Relaxing moves Li atoms by up to 2.0 Å, so the values are of a face that has rearranged, and may no longer end as it was cut."]}, "run_times": {"this_property": ["The learned potential PET-OMat, first guess at the structure, which DFT may not use (4 atoms): 8 s on 4 vCPUs (Intel Xeon).", "The learned potential PET-OMat, screening and relaxations of candidate slabs, 3 runs (at most 112 atoms): from 18 s (1 face) to 2.4 min (8 faces) on 16 vCPUs, summing to 3.5 min.", "r²SCAN relaxation in a fixed cell, 2 runs (cell with vacuum): 59 s (28 atoms, 54 k-points, 10 steps) and 89 s (40 atoms, 36 k-points, 7 steps) on 16 vCPUs (Intel Xeon).", "r²SCAN relaxation in a fixed cell, 2 runs (cell with vacuum, 5 steps): 50 s (16 atoms, 81 k-points) and 97 s (32 atoms, 45 k-points) on 4 vCPUs (Intel Xeon).", "r²SCAN single point, 2 runs (cell with vacuum): 21 s (28 atoms, 117 k-points) and 66 s (40 atoms, 81 k-points) on 16 vCPUs (Intel Xeon).", "r²SCAN single point, 6 runs: from 15 s (4 atoms, 3,211 k-points) to 2.5 min (32 atoms, 104 k-points, cell with vacuum) on 4 vCPUs, summing to 6.8 min.", "Together these used 2.6 vCPU-hours.", "These runs were for 4 cuts of its faces together."]}}